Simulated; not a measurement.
{"formula": "Sc7V9O24", "space_group": "P1", "property": "surface energy and band edges", "of": {"face": "(0 1 0)", "terminations": ["ScO3, with V2O at 0.25 Å beneath it as cut", "VO3, with 2 Sc at 0.16 Å beneath it as cut"]}, "method": {"name": "r²SCAN+U (U = 1 eV on V) on a slab", "program": "dft"}, "notes": ["The cut breaks 9.2 Sc–O (2.06 to 2.14 Å) and 9.2 V–O (2.00 to 2.08 Å) bonds per nm², for the two new faces together.", "The slab's two sides differ, so its energy and stress are their means, and any pair of numbers is in the order of the terminations.", "With a U, the d or f electrons at a face may have several states, and no other was sought.", "The slab is bare and stoichiometric. A learned potential (PET-OMat) chose its cut.", "The remaining notes are on the crystal's structure and ground state.", "In our tests on oxides, the gap in r²SCAN with a U missed measured ones by 0.5 eV on average, and was about as often too wide as too narrow.", "r²SCAN+U can choose the wrong magnetic order, or give one to a crystal that really has none."], "caution": "Some of these results are doubtful; see the notes after them.", "structure": {"cell": {"a": 8.275, "b": 8.294, "c": 8.337, "alpha": 109.56, "beta": 109.8, "gamma": 108.78}, "sites": [["Sc", "1a", 0, 0, 0], ["Sc", "1a", 0.0405, 0.2144, 0.7518], ["Sc", "1a", 0.2498, 0.4637, 0.2855], ["Sc", "1a", 0.4938, 0.9976, 0.4994], ["Sc", "1a", 0.5287, 0.7836, 0.8189], ["Sc", "1a", 0.7466, 0.9583, 0.2851], ["Sc", "1a", 0.8196, 0.533, 0.7856], ["V", "1a", 0.0342, 0.7137, 0.2557], ["V", "1a", 0.0669, 0.4973, 0.5665], ["V", "1a", 0.2821, 0.7479, 0.0345], ["V", "1a", 0.286, 0.2492, 0.5353], ["V", "1a", 0.3151, 0.0295, 0.7827], ["V", "1a", 0.5314, 0.2784, 0.3124], ["V", "1a", 0.5671, 0.4929, 0.0681], ["V", "1a", 0.7802, 0.2508, 0.0401], ["V", "1a", 0.7881, 0.7426, 0.5316], ["O", "1a", 0.0099, 0.2604, -0.0016], ["O", "1a", 0.0136, 0.4954, 0.3151], ["O", "1a", 0.0157, 0.2185, 0.4906], ["O", "1a", 0.064, 0.9766, 0.7762], ["O", "1a", 0.0581, 0.4851, 0.8125], ["O", "1a", 0.0618, 0.7933, 0.0564], ["O", "1a", 0.2301, 0.9808, 0.5028], ["O", "1a", 0.2586, 0.2031, 0.2612], ["O", "1a", 0.2629, 0.7759, 0.787], ["O", "1a", 0.292, 0.7134, 0.2711], ["O", "1a", 0.3293, 0.5119, 0.5714], ["O", "1a", 0.3299, 0.2937, 0.8127], ["O", "1a", 0.5035, 0.6965, 0.0257], ["O", "1a", 0.5145, 0.0184, 0.2575], ["O", "1a", 0.5168, 0.5177, 0.2905], ["O", "1a", 0.5547, 0.0158, 0.7649], ["O", "1a", 0.5498, 0.287, 0.5774], ["O", "1a", 0.5456, 0.2291, 0.0674], ["O", "1a", 0.7396, 0.7394, 0.7533], ["O", "1a", 0.7491, 0.9756, 0.5454], ["O", "1a", 0.7744, 0.4727, -0.0041], ["O", "1a", 0.7922, 0.0247, 0.082], ["O", "1a", 0.8149, 0.505, 0.5158], ["O", "1a", 0.8297, 0.7479, 0.3082]], "relaxed_in": "r²SCAN+U (U = 1 eV on V)", "starting_structure": "a calculated one from the Materials Project", "slab": {"atoms": 120, "thickness_A": 20.4, "surface_cell": {"a": 8.27, "b": 8.34, "gamma": 70.2}}}, "values": {"mean_surface_energy_J_per_m2": null, "ionisation_energy_eV": null, "electron_affinity_eV": null}, "ground_state": {"method": "r²SCAN+U", "program": "dft", "energy_above_hull_meV_per_atom": 13, "magnetic_order": "ferromagnetic", "kind_of_order_is_decided_in_this_method": false}, "notes_on_the_results": {"notes": ["As cut, the slab has an electric field inside, from a polar cut or from charge that passes between its sides, and it wasn't relaxed. Another termination of this face needn't have one. Such a field tilts a slab's levels, and makes its energy depend on its thickness. So its figures are unreliable, and none is given as a value.", "The remaining notes are on the crystal's structure and ground state.", "The magnetic order is undecided, since the lowest states are too close to rank with confidence.", "The gap depends on the order: in r²SCAN+U and on the same k-points, another state, with opposed spins and no net moment, has a gap that is 0.09 eV wider."], "on_the_method": {"known_error": "None applies, since it gives no value."}}, "run_times": {"this_property": ["The learned potential PET-OMat, first guess at the structure, which DFT may not use (40 atoms): 9 s on 4 vCPUs (AMD EPYC).", "The learned potential PET-OMat, screening and relaxations of candidate slabs, 5 runs: from 63 s (at most 96 atoms, 1 face) to 8.2 min (at most 200 atoms, 10 faces) on 16 vCPUs, summing to 15 min.", "r²SCAN+U single point, 23 runs (spin-polarised): from 38 s (80 atoms, 4 k-points, cell with vacuum) to 27 min (120 atoms, 9 k-points, cell with vacuum) on 16 vCPUs, summing to 2.5 h.", "r²SCAN+U single point, 3 runs (spin-polarised, cell with vacuum): from 31 min (240 atoms, 9 k-points) to 2.9 h (240 atoms, 20 k-points) on 32 vCPUs (Intel Xeon), summing to 4.1 h.", "r²SCAN+U relaxation in a fixed cell, 10 runs (spin-polarised): from 2.3 min (40 atoms, 36 k-points, 5 steps) to 27 min (160 atoms, 4 k-points, cell with vacuum, 7 steps) on 16 vCPUs, summing to 81 min.", "r²SCAN+U relaxation in a fixed cell (240 atoms, 4 k-points, spin-polarised, cell with vacuum, 11 steps): 32 min on 32 vCPUs (Intel Xeon).", "r²SCAN+U single point with band energies (240 atoms, 9 k-points, bands at 14 k-points, spin-polarised, cell with vacuum): 33 min on 32 vCPUs (Intel Xeon).", "r²SCAN+U single point with band energies, 3 runs (spin-polarised): from 57 s (40 atoms, 3×3×3 k-mesh, bands at 1 k-point) to 24 min (120 atoms, 16 k-points, bands at 20 k-points, cell with vacuum) on 16 vCPUs (Intel Xeon), summing to 37 min.", "HSE06 single point with band energies (40 atoms, 3×3×3 k-mesh, bands at 3 k-points, spin-polarised): 5.0 min on 32 vCPUs (AMD EPYC).", "HSE06 single point, with its SCF unconverged, 2 runs (80 atoms, 4 k-points, spin-polarised, cell with vacuum): 18 to 21 min each on 32 vCPUs (Intel Xeon).", "HSE06 single point, 2 runs (80 atoms, 4 k-points, spin-polarised, cell with vacuum): 3.2 to 4.6 h each on 32 vCPUs (Intel Xeon).", "Together these used 515 vCPU-hours.", "These runs were for 7 cuts of its faces together."]}}